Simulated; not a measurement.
{"formula": "Ba2CuO3", "space_group": "Immm", "property": "barrier to an ion's migration", "of": {"ion": "Ba", "charge": 2, "mechanism": "vacancy", "path": "the easiest that leads in all three directions"}, "method": {"name": "r²SCAN in a supercell, on paths from nudged elastic bands in the learned potential PET-OMat", "program": "The DFT code, with UPET 0.3.1 and ASE 3.30 for the paths"}, "notes": ["The barrier is the least energy, above the lowest form of one isolated vacancy, at which the hops that were found join into one network in three directions. The energy to make the vacancy, its binding to other defects, and zero-point motion are left out.", "The supercell has 96 atoms and repeats every 11.2 Å, with the crystal's lattice held. The vacancy is made by removing Ba²⁺, against a uniform background charge, so no polaron goes with it.", "The potential's own values and the size corrections come from structures that the learned potential PET-OMat relaxed and DFT didn't. The potential was trained on PBE, and has no notion of charge.", "Each energy has its own size correction, for the strain between the defect and its periodic copies, which the potential finds in a cell of 288 atoms. By a sum over point charges, the charge's interaction with its copies makes the barrier too high by about 0.4 eV divided by the static permittivity, which wasn't calculated.", "Fixed settings of the search for hops, unless a run says otherwise: BFGS relaxes the defect's forms to 0.015 eV/Å or for 150 steps, whichever comes first. A band starts with 5 to 9 images between its ends, and has springs of 1 eV/Å² and the improved tangent. FIRE moves it to 0.3 eV/Å or for 25 steps, and then, with its top image climbing and looser limits for the others, to 0.04 eV/Å or for 80 steps. A band that passes a resting place is split there. A top image that hasn't settled is then moved on its own, by BFGS. A hop is given up if its ends relax to other places, if over 0.12 eV/Å is left on its top image, or if an atom jumps over 2.2 Å between images. In a larger cell BFGS relaxes each form and saddle to 0.01 eV/Å or for 110 steps, with a saddle kept from moving along its band. Any band still running 120 minutes into the search is stopped, and so is any relaxation at 180 minutes.", "Fixed settings of DFT's correction of a hop: it takes up to 10 quasi-Newton steps, which start from the potential's force constants and move no atom over 0.2 Å. They end once the next is predicted to change the energy by under 0.02 eV, or 0.06 after the last that is allowed, and that change is added. A saddle whose first forces reach 0.15 eV/Å (rms) is also tested by a step off it, if any step is left.", "The remaining notes are on the crystal's structure and ground state.", "r²SCAN can choose the wrong magnetic order, or give one to a crystal that really has none."], "caution": "Some of these results are doubtful; see the notes after them.", "values": {"barrier_in_all_three_directions_eV": 1.96, "hops_calculated_in_DFT": [{"between": "two Ba sites", "length_Å": 3.91, "saddle_above_the_lowest_form_eV": 1.96}], "neighbours_of_the_moving_ion": {"at_the_limiting_saddle": "2 O at 2.39 Å, 2 more O at 2.81 to 3.12 Å and 4 Ba at 3.26 to 3.81 Å", "nearest_other_atom_there": "O at 3.52 Å", "nearest_O_there_had_they_not_moved": "1.94 to 2.02 Å", "nearest_O_when_it_is_on_its_lattice_site": "7 at 2.69 to 2.80 Å"}, "size_correction_in_the_barrier_eV": 0.01, "by_the_learned_potential_alone": {"barrier_in_all_three_directions_eV": 2.13, "energies_along_the_limiting_hop_without_size_correction_eV": [0.0, 0.24, 0.93, 1.76, 2.12, 1.74, 0.94, 0.24, 0.01], "limiting_hop_bows_by_Å": 0.4}}, "structure": {"cell": {"a": 3.802, "b": 4.105, "c": 13.091}, "sites": [["Ba", "4i", 0, 0, 0.3544], ["Cu", "2a", 0, 0, 0], ["O", "2d", 0.5, 0, 0.5], ["O", "4i", 0, 0, 0.1469]], "relaxed_in": "r²SCAN", "starting_structure": "a calculated one from the Materials Project"}, "ground_state": {"method": "r²SCAN", "program": "dft", "energy_above_hull_meV_per_atom": 0, "magnetic_order": "antiferromagnetic"}, "notes_on_the_results": {"notes": ["The path also needs 1 other kind of hop, with a lower saddle, which this calculation left to the potential.", "The supercell's net moment is 0.0 μB with the vacancy at rest, and 0.0 at the saddle. Each was started from one pattern of spins, and other states of the spins or orbitals, which weren't searched, could shift the barrier.", "On the potential's vacancy and saddle, r²SCAN found forces of 0.14 eV/Å (rms). Relaxing them in r²SCAN moved atoms by up to 0.06 Å. That took 1 step for the vacancy and 1 step for the saddle.", "The easiest path, which crosses the crystal along a, takes 1.53 eV, by a calculation that rests partly on structures which only the potential relaxed.", "To the potential this lattice is squeezed, with a mean pressure of 3.0 GPa, which can shift its own values. PET-OMat takes no spins as input, and learned mostly from parallel ones.", "In the supercell the potential has 1.77 eV for the saddle that limits its own easiest path, and on the same structures, with no atom moved, a second potential, MACE-MPA-0, has 1.84 eV.", "The search follows a limited number of forms and hops, and can miss a lower path. Of 7 candidate hops, 4 were followed to a saddle.", "The remaining notes are on the crystal's structure and ground state.", "Without a U, the gap in r²SCAN of a compound with moments on an open d shell can be several times too narrow."]}, "run_times": {"this_property": ["The learned potential PET-OMat, relaxations and nudged elastic bands for a vacancy's hops (95 atoms, at least 4 paths, minima and saddles relaxed again with 287 atoms): 2.2 min on 16 vCPUs (AMD EPYC).", "The learned potential PET-OMat, finite-difference Hessian to precondition DFT's steps, 2 runs (95 atoms): 80 s to 1.7 min each on 4 vCPUs (AMD EPYC).", "r²SCAN single point, 4 runs (95 atoms, 1 k-point, spin-polarised, charged cell): 26 to 33 s each on 16 vCPUs (AMD EPYC), summing to 2.0 min.", "Together these used 81 vCPU-minutes."]}}